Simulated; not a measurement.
{"formula": "Mg4Sb2O9", "space_group": "P-1", "property": "elastic stiffness", "method": {"name": "r²SCAN, from the stresses under strains of about 1% with the atoms relaxed, at 0 K", "program": "dft", "known_error": "In our tests of r²SCAN on semiconductors and insulators without moments, the bulk modulus was typically 6% from the measured one (167 crystals), and the shear modulus 4%, mostly too high (57)."}, "notes": ["The constants are the independent ones, in Voigt's notation, with x along a and y in the plane of a and b.", "The first three moduli are a polycrystal's, as Hill's means of Reuss's and Voigt's bounds, and they give the sound speeds and the Debye temperature. The hydrostatic bulk modulus is a single crystal's, in the limit of zero pressure. The minimum conductivity is Cahill's estimate of what vibrations alone would carry in the same solid fully disordered, at high temperature, and isn't the crystal's.", "An elastically stable crystal can still have unstable vibrations.", "The values leave out spin–orbit coupling.", "The remaining notes are on the crystal's structure and ground state.", "The gap in r²SCAN is typically 20 to 30% too narrow, by our tests."], "structure": {"cell": {"a": 5.179, "b": 5.568, "c": 11.711, "alpha": 98.15, "beta": 102.75, "gamma": 90.71}, "sites": [["Mg", "2i", 0.0365, 0.3438, 0.0966], ["Mg", "2i", 0.1178, 0.8306, 0.2298], ["Mg", "2i", 0.2753, 0.0156, 0.5792], ["Mg", "2i", 0.3863, 0.6708, 0.7673], ["Sb", "2i", 0.2143, 0.5306, 0.4267], ["Sb", "2i", 0.4427, 0.1502, 0.8937], ["O", "2i", 0.0749, 0.8485, 0.4037], ["O", "2i", 0.127, 0.9188, 0.8345], ["O", "2i", 0.139, 0.6353, 0.596], ["O", "2i", 0.2089, 0.6817, 0.0672], ["O", "2i", 0.2241, 0.4059, 0.8336], ["O", "2i", 0.2813, 0.477, 0.272], ["O", "2i", 0.3778, 0.1728, 0.058], ["O", "2i", 0.4362, 0.2712, 0.4974], ["O", "2i", 0.4843, 0.9827, 0.2634]], "relaxed_in": "r²SCAN", "starting_structure": "a calculated one from the Materials Project"}, "values": {"bulk_modulus_GPa": 151, "shear_modulus_GPa": 84.2, "young_modulus_GPa": 213, "poisson_ratio": 0.26, "elastically_stable": true, "elastic_constants_GPa": {"C11": 290, "C12": 72.4, "C13": 113, "C22": 250, "C23": 102, "C33": 253, "C44": 97.1, "C55": 96.0, "C66": 67.1, "C14": -9.8, "C15": 1.9, "C16": 7.6, "C24": -5.7, "C25": 0.4, "C26": 5.3, "C34": -14.9, "C35": 2.4, "C36": -2.1, "C45": 1.0, "C46": 1.1, "C56": 0.0}, "density_g_per_cm3": 4.94, "hydrostatic_bulk_modulus_GPa": 150, "bulk_modulus_bounds_GPa": [150, 152], "shear_modulus_bounds_GPa": [82.7, 85.7], "universal_anisotropy_index": 0.2, "bulk_over_shear_modulus": 1.79, "young_moduli_along_x_y_z_GPa": [235, 206, 184], "linear_compressibilities_along_x_y_z_per_TPa": [2.05, 2.6, 2.03], "longitudinal_sound_speed_km_per_s": 7.3, "transverse_sound_speed_km_per_s": 4.13, "mean_sound_speed_km_per_s": 4.59, "debye_temperature_K": 617, "minimum_lattice_thermal_conductivity_W_per_m_K": 1.8}, "ground_state": {"method": "r²SCAN", "program": "dft", "energy_above_hull_meV_per_atom": 15, "magnetic_order": "none"}, "notes_on_the_results": {"notes": ["The remaining notes are on the crystal's structure and ground state.", "The crystal lies 15 meV per atom above another structure of this formula, one from Alexandria in space group P-3c1."]}, "run_times": {"this_property": ["r²SCAN relaxation in a fixed cell for the elastic constants, 13 runs (30 atoms, 60 k-points): from 17 s (2 steps) to 46 s (6 steps) on 16 vCPUs, summing to 5.9 min."]}}